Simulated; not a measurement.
{"formula": "Sc4Pd3Ga16", "space_group": "P4/mmm", "property": "relaxed structure and formation energy", "method": {"name": "r²SCAN", "program": "dft", "known_error": "On alloys and other crystals with few anions or none in our tests, it missed measured formation enthalpies by 0.05 eV per atom and volumes by 1.5% on average. Its competing phases and elements may have used any of our builds. Put on one zero, their energies agreed within 0.13 meV per atom in nine of ten, but about one magnetic run in fifty ended in another state."}, "notes": ["A learned potential took the relaxation's first steps, and DFT finished it. No distortion of lower symmetry was looked for, except any that an order of spins or orbitals brings, so the crystal may be unstable against one.", "The hull is built from a list of measured and predicted phases of these elements, in the same method. Most of those were relaxed by a learned potential and then loosely by DFT, which in a few left the potential's cell as it was.", "In our tests the cohesive energies of 22 transition metals missed by 0.4 eV per atom on average, and a compound carries its elements' errors in proportion.", "The states at the Fermi level are averaged over about 0.1 eV.", "A label such as Pd1 counts that element's sites, in the structure's order.", "The formation energy is relative to hcp Sc (ferromagnetic in r²SCAN, unlike the real metal; the moments lower that metal by about 40 meV per Sc atom), fcc Pd (ferromagnetic in r²SCAN, unlike the real metal; the moments lower that metal by about 10 meV per Pd atom) and α-Ga.", "Our list of phases has no other structure of this formula, so none was compared."], "structure": {"cell": {"a": 6.037, "c": 10.764}, "sites": [["Sc", "4i", 0, 0.5, 0.1888], ["Pd", "1a", 0, 0, 0], ["Pd", "2e", 0, 0.5, 0.5], ["Ga", "2g", 0, 0, 0.2303], ["Ga", "2h", 0.5, 0.5, 0.1976], ["Ga", "4j", 0.2887, 0.2887, 0], ["Ga", "8r", 0.2564, 0.2564, 0.3706]], "relaxed_in": "r²SCAN", "before_relaxation": {"source": "a calculated one from the Alexandria database", "space_group": "P4/mmm", "cell": {"a": 6.121, "c": 10.797}, "sites": [["Sc", "4i", 0, 0.5, 0.1885], ["Pd", "1a", 0, 0, 0], ["Pd", "2e", 0, 0.5, 0.5], ["Ga", "2g", 0, 0, 0.2306], ["Ga", "2h", 0.5, 0.5, 0.1981], ["Ga", "4j", 0.2877, 0.2877, 0], ["Ga", "8r", 0.2578, 0.2578, 0.3696]]}}, "values": {"formation_energy_eV_per_atom": -0.531, "energy_above_hull_meV_per_atom": 0, "cohesive_energy_eV_per_atom": 3.74, "band_gap_eV": 0.0, "states_at_fermi_level_per_eV_per_atom": 0.23, "unenhanced_sommerfeld_coefficient_mJ_per_K2_per_mol_of_atoms": 0.55, "density_g_per_cm3": 6.83, "volume_Å3_per_atom": 17.06, "magnetic_order": "none", "dimensions_of_bonding": 3, "is_polar": false, "nearest_neighbours_Å": {"Pd–Ga": 2.46, "Ga–Ga": 2.55, "Sc–Ga": 2.9}, "neighbours": {"Sc": "12 Ga at 2.90 to 3.05 Å and 1 Pd at 3.35 Å", "Pd1": "6 Ga (4 at 2.46 and 2 at 2.48 Å) [octahedron]", "Pd2": "8 Ga at 2.55 Å and 2 Sc at 3.35 Å", "Ga1 and Ga3": "1 Pd at 2.46 to 2.48 Å, 4 Ga at 2.55 to 2.79 Å and 4 Sc at 2.97 to 3.05 Å", "Ga2": "8 Ga at 2.79 Å and 4 Sc at 3.02 Å [cuboctahedron]", "Ga4": "2 Pd at 2.55 Å, 7 Ga at 2.66 to 3.10 Å and 2 Sc at 2.90 Å"}, "lowest_mixture_of_other_formulas": [{"formula": "ScPdGa5", "space_group": "P4/mmm", "share_of_atoms": 0.812, "formation_energy_eV_per_atom": -0.491, "structure_is_by_analogy": true}, {"formula": "Sc3PdGa5", "space_group": "P-62m", "share_of_atoms": 0.13, "formation_energy_eV_per_atom": -0.79, "structure_is_by_analogy": true}, {"formula": "ScGa3", "space_group": "Pm-3m", "share_of_atoms": 0.058, "formation_energy_eV_per_atom": -0.513, "structure_is_from": "the Materials Project"}], "energy_above_that_mixture_meV_per_atom": 0}, "notes_on_the_results": {"notes": ["The relaxed crystal is itself among the listed phases, one from Alexandria.", "No lower state came from starting with parallel spins."]}, "run_times": {"relaxation_and_ground_state": ["The learned potential PET-MAD, first guess at the structure, which DFT may not use (23 atoms): 16 s on 4 vCPUs (Intel Xeon).", "r²SCAN single point, 2 runs (23 atoms): 21 s (96 k-points, light settings) and 47 s (36 k-points, spin-polarised) on 4 vCPUs (Intel Xeon).", "r²SCAN single point, 3 runs (23 atoms): from 15 s (216 k-points) to 18 s (96 k-points, spin-polarised, light settings) on 16 vCPUs (Intel Xeon), summing to 48 s.", "r²SCAN relaxation (23 atoms, 100 k-points, 5 steps): 17 s on 16 vCPUs (Intel Xeon).", "r²SCAN single point with band energies (23 atoms, 128 k-points, bands at 65 k-points): 34 s on 16 vCPUs (Intel Xeon).", "Together these used 32 vCPU-minutes."]}}